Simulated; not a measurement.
{"formula": "NaMgZnF6", "space_group": "P4_2nm", "property": "plasma frequency and Fermi velocity", "method": {"name": "r²SCAN", "program": "The DFT code and BoltzTraP2 26.3.1", "known_error": "In our tests on 28 metals, its plasma frequencies missed the measured ones by 13% in the median and were mostly too high, most of all in the magnets Fe and FeSn, at 1.7 and 2.6 times the measured."}, "notes": ["BoltzTraP2 interpolated the bands from 252 irreducible k-points. The sums over the Fermi surface are at 300 K, without spin–orbit coupling. The plasma frequency is Drude's, unscreened. All electrons are taken to have one mean free path λ, which isn't calculated. Correlations that make electrons heavier are left out.", "These are the figures of the magnetic order that is given, and can change much with that order.", "The remaining notes are on the crystal's structure and ground state.", "Without a U, r²SCAN can turn an insulating oxide or halide with moments into a metal.", "r²SCAN can give a metal moments that are too large, or that the real one lacks, and can choose the wrong order."], "structure": {"cell": {"a": 4.778, "c": 9.35}, "sites": [["Na", "2a", 0, 0, 0], ["Mg", "2a", 0, 0, 0.3291], ["Zn", "2a", 0, 0, 0.6677], ["F", "4c", 0.1767, 0.1767, 0.5033], ["F", "4c", 0.2034, 0.2034, 0.8144], ["F", "4c", 0.2093, 0.2093, 0.1816]], "relaxed_in": "r²SCAN", "starting_structure": "a calculated one from the Alexandria database"}, "values": {"plasma_frequency_eV": 0.74, "rms_fermi_velocity_1e5_m_per_s": 0.51, "resistivity_times_mean_free_path_1e-16_ohm_m2": 63.1, "lowest_plasma_frequency_eV": 0.35, "highest_plasma_frequency_eV": 0.87, "resistivity_times_mean_free_path_along_best_axis_1e-16_ohm_m2": 51.8, "resistivity_times_mean_free_path_along_worst_axis_1e-16_ohm_m2": 111, "spin_polarisation_of_current_percent": -100}, "ground_state": {"method": "r²SCAN", "program": "dft", "energy_above_hull_meV_per_atom": 68, "magnetic_order": "ferromagnetic"}, "notes_on_the_results": {"notes": ["The plasma frequency is 0.87 eV in the ab plane and 0.35 along c, with a root mean square of 0.74.", "The resistivity times λ is 51.8 × 10⁻¹⁶ Ω m² in the ab plane and 111 along c, with a harmonic mean of 63.1.", "The mean plasma frequency is 0.00 eV for the majority spin and 0.74 eV for the minority spin, which add in squares. In these sums the two spins have 0.00 and 0.96 states per eV and atom. With one relaxation time, the current's spin polarisation is 100%, in favour of the minority spin."]}, "run_times": {"this_property": ["r²SCAN single point with band energies, 5 runs (18 atoms, 512 k-points, spin-polarised): from 51 s (bands at 105 k-points) to 2.1 min (bands at 252 k-points) on 16 vCPUs (Intel Xeon), summing to 7.4 min.", "BoltzTraP2, band interpolation and Boltzmann transport, 3 runs (18 atoms, 8 bands): from 3 s (252 irreducible k-points) to 4 s (105 irreducible k-points) on 4 vCPUs (AMD EPYC), summing to 11 s.", "Together these used 2.0 vCPU-hours."]}}